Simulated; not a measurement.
{"formula": "Tl3Pb2NpS6", "space_group": "C2/m", "property": "effective masses", "method": {"name": "r²SCAN+rVV10 without spin–orbit coupling or phonons, as the bare bands' conductivity masses, averaged over each edge's carriers at 300 K", "program": "The DFT code and BoltzTraP2 26.3.1"}, "notes": ["A carrier's mass is the harmonic mean over directions.", "The distance to the next band is the least at one k-point, among the states within 0.1 eV of the edge.", "The masses are averaged over magnetic domains.", "The moments are held in their order, which a real crystal may have lost at 300 K. Another order, even of nearly the same energy, can halve or double a heavy mass.", "In reality an actinide's 5f bands are much changed by spin–orbit coupling and by correlation, which are left out, so the figures for any edge that is made of them are only a rough guide.", "The remaining notes are on the crystal's structure and ground state.", "A partly filled 5f shell has several states in r²SCAN, and a calculation can end in one that is up to 0.1 eV per atom above the lowest, with another gap and another ranking of the magnetic orders.", "The ground state's moments on neptunium are the spins alone, without the orbital moments that spin–orbit coupling brings. The real moments on neptunium, and their order, may be quite different, or they may vanish.", "r²SCAN puts the filled 5f levels of neptunium too high and the empty ones too low, so the real gap may be much wider than r²SCAN's.", "With spin–orbit coupling a gap in r²SCAN+rVV10 is usually too narrow, so it needn't be nearer the real one than the gap without.", "r²SCAN+rVV10 can choose the wrong magnetic order, or give one to a crystal that really has none."], "caution": "Some of these results are doubtful; see the notes after them.", "structure": {"cell": {"a": 7.261, "b": 12.418, "c": 7.58, "beta": 108.16}, "sites": [["Tl", "2a", 0, 0, 0], ["Tl", "4g", 0, 0.3285, 0], ["Pb", "4h", 0, 0.1643, 0.5], ["Np", "2d", 0, 0.5, 0.5], ["S", "4i", 0.2735, 0, 0.7205], ["S", "8j", 0.2166, 0.35, 0.7043]], "relaxed_in": "r²SCAN+rVV10", "starting_structure": "a calculated one from the Alexandria database"}, "values": {"electron_mass_mₑ": 3.8, "electron_masses_by_direction_mₑ": {"along b": 2.5, "at 11° from the normal to the ab plane": 3.7, "at 11° from a": 9.5}, "electron_density_of_states_mass_mₑ": 4.7, "effective_density_of_conduction_states_at_300_K_per_cm3": 2.5e+20, "distance_to_the_next_conduction_band_of_its_spin_eV": 0.05, "hole_mass_mₑ": 3.8, "hole_masses_by_direction_mₑ": {"along b": 3.1, "at 9° from a": 3.5, "at 9° from the normal to the ab plane": 5.1}, "hole_density_of_states_mass_mₑ": 5.8, "effective_density_of_valence_states_at_300_K_per_cm3": 3.5e+20, "distance_to_the_next_valence_band_of_its_spin_eV": 0.03}, "ground_state": {"method": "r²SCAN+rVV10", "program": "dft", "energy_above_hull_meV_per_atom": 22, "magnetic_order": "antiferromagnetic"}, "notes_on_the_results": {"notes": ["The magnetic cell is twice as large as the crystal's primitive cell. That folds the bands, so the next band can be the same one, brought from another wavevector.", "The remaining notes are on the crystal's structure and ground state.", "In its magnetic order, a distortion shifts atoms by up to 0.02 Å, which is averaged out in the structure that is given."], "on_the_method": {"known_error": "We have no test on magnets or on bands as narrow as its electrons' and holes', whose masses depend strongly on the functional, and whose real carriers often hop as small polarons."}}, "run_times": {"this_property": ["r²SCAN+rVV10 single point with band energies, 6 runs (24 atoms, 90 k-points, spin-polarised): from 7.1 min (bands at 266 k-points) to 23 min (bands at 320 k-points) on 16 vCPUs, summing to 89 min.", "BoltzTraP2, band interpolation and Boltzmann transport (24 atoms, 20 bands, 560 irreducible k-points): 7 s on 4 vCPUs (AMD EPYC).", "Together these used 24 vCPU-hours."]}}